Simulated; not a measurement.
{"property": "capture of carriers at a defect's level", "host": "silicon", "formula": "Si", "space_group": "Fd-3m", "defect": "S on a site of Si next to Te on a site of Si", "symbol": "S_Si–Te_Si", "level": "(+2/+1)", "series": ["Capture at the levels of S_Si–Te_Si in silicon", "Capture at the (+2/+1) level of S_Si in silicon, alone and with a neighbouring defect", "Capture at the (+2/+1) level of Te_Si in silicon, alone and with a neighbouring defect"], "method": "Every value is calculated by DFT, and not measured, in our plane-wave PAW DFT code. Each is under its method's name: the screened hybrid HSE06; DD-r²SCAN, which is r²SCAN with a share of 1/ε∞ = 0.089 of unscreened exact exchange; the middle-range hybrid HISS; or plain r²SCAN, whose gap is too narrow. The cell has 216 sites, on r²SCAN's lattice, with a shifted 2×2×2 k-mesh and smooth cutoffs centred on 300 eV (HSE06 and HISS) and 330 eV (DD-r²SCAN and r²SCAN). Each charge's start came from a search of many sites, shapes and spins in r²SCAN and HSE06, on an earlier build. HSE06 relaxed those starts. To find two states that a downhill path joins, one charge's structure is then given the other charge and relaxed. Each method relaxed both states at those spins, and followed each along the line through the minima, with closed shells kept unpolarised. Lower electronic states were searched for at both minima's structures, and not at the other points. The points take a looser SCF tolerance than the default, which moved a test's energy by under 0.2 meV. Where the carrier leaves its orbital on the defect, the difference of the two curves is extended as a straight line. Levels have Kumagai and Oba's correction (Phys. Rev. B 89, 195205), and count from that method's own band edges. Cross-sections follow Alkauskas, Yan and Van de Walle (Phys. Rev. B 90, 075202), on each method's anharmonic curves. All take HSE06's electron–phonon coupling with the bands within 26 meV of the edge, uncorrected for the cell's charge, and a point charge's Sommerfeld factor at HSE06's harmonic mean mass. That analysis is by our own code. There is no spin–orbit coupling, dispersion term, vibrational entropy or narrowing of the gap by vibrations.", "lab_check": {"result": "This kind missed most of the marks that were set before it was compared with measurements. Only its levels passed. The figures are HSE06's, mostly for Si, Ge and GaN, and no gate oxide or silicon nitride was checked.", "levels": "Passed in HSE06 and DD-r²SCAN, and missed in the other two. 55 of 57 were found, and missed by 0.13 eV on average (10% of the gap), and by up to 0.67. DD-r²SCAN's missed by 0.13, HISS's by 0.18 and r²SCAN's by 0.28. Differences within a host missed by 0.14 eV, which is 90% of their mean size, though those over 0.2 eV had the right sign in 93% of pairs. The only three in oxides (Ga₂O₃ and ZnO) were all about 0.4 eV too shallow (34 to 71% of their depth). HSE06's gaps of GaN and AlN are 8% too narrow, and the other hybrids' 5 to 16% too wide. Oxides' gaps may be further off.", "relaxation_energies": "Missed. 20 were too large by 0.17 eV on average (53% of the measured mean), as an offset and not a factor, and the other hybrids' were larger still. In GaN about 0.07 eV of that comes from how the measured ones are defined. Changes within a host were good to 28%, and those over 0.1 eV had the right sign in 96% of pairs. Ten phonon energies were 37% too low, largely as they leave out the ions beyond the cell.", "light": "Missed. All 16 energies were too low, by 0.45 eV on average (17%; DD-r²SCAN's missed by 12% and HISS's by 11%) and by up to 1.3 in ZnO, though changes over 0.2 eV within a host all had the right sign. Ten widths in GaN were within 11% on average, but their order was unreliable.", "cross_sections": "Missed badly. 30 of 44 got a value. The 16 that release under three times their relaxation energy were off by a median factor of 10, and by up to 10⁵. The other 14 were off by a median factor of about 6,000, and by up to 10¹⁰ or more, nearly all too low, as were all 7 at attractive centres.", "barriers": "Missed. The cross-sections' own had a value for only 11, which missed by 0.02 eV on average, or as much as their size. Of the 16 classical barriers on the curves, 8 were under 0.1 eV, and the rest were 0.12 to 2.3 eV. So a high barrier or a small cross-section here doesn't show that the real capture is slow."}, "known_error": "A random sample, of 69 levels of 25 defects, was repeated in HSE06 in a cell about twice as large, at one k-point. In gaps over 2 eV the levels moved by 0.3% of the gap on average, the relaxation energies by 1.5% of their mean and the barriers by 5% of theirs. In narrower gaps those were 1.3%, 7% and 27%, the last mostly in a few cases. Cross-sections typically moved under twofold, but at worst by over 10⁵ (in Ge). By the later, fuller set of those repeats, about one in nine distances between the minima, and one in seven Huang–Rhys factors, moved by 10% or more. Searching 26 crossings in all coordinates changed their barriers by about 20% of their mean, and lowered 5 by over 0.1 eV. In a small cell, VASP's HSE06 repeated 172 sums of the two relaxation energies to 0.3% of their mean in the wider gaps, and to 0.5% in the narrower. In one more it ended in another electronic state, and was 55% higher. A barrier that rests on an extended curve is rough. Searching 61 defects again, with three times the random moves, found a lower state at 7 of their 183 stable charges (4%).", "definitions": "Q is the mass-weighted distance along the straight line from the higher charge's minimum (x = 0) to the lower's (x = 1). A charge's relaxation energy is its energy at the other's structure above its own minimum. Its phonon energy is from the cell's curvature along Q about that minimum, and its Huang–Rhys factor counts the phonons in its relaxation. A barrier on the curves is the least classical energy at which the two states meet, with the carrier at its band's edge. Tunnelling or a crossing off the line can make a real activation energy far lower, and a repulsive centre's field adds to it. Marcus's is (released − λ)²/4λ, for the mean relaxation energy λ, where the two are within twofold. A capture is inverted if it releases more than the final charge's relaxation energy. Light's energies are vertical ones, between the level and that band's edge. They're given where they lie in the gap and both charges keep the carrier on the defect, and don't show that it glows. A width is at half height, for a Gaussian. It takes one vibration along the line for all those in the cell, and so is narrower than they would give wherever soft and stiff ones both take part. A cross-section is for direct capture by many phonons alone, into one final structure, and is the coefficient over √(3kT/m), with the density-of-states mass. It leaves out capture through excited or hydrogen-like states, other vibrations, Auger capture and light, so a real one can be far larger. The carrier is taken to be in its band, though many oxides trap holes by themselves. A host's atom between the sites, with an empty site beside it, has sometimes just swung aside by about 1 Å, with its bonds whole. A small v is a vacancy.", "notes_with_values_in_HSE06_unless_they_name_another_method": ["Some of these results are doubtful; see the notes after them."], "band_gap_eV": {"HSE06": 1.14, "DD-r²SCAN": 1.15, "HISS": 1.42, "r²SCAN": 0.77}, "level_above_valence_band_eV": {"HSE06": 0.8, "DD-r²SCAN": 0.74, "HISS": 1.09, "r²SCAN": 0.46}, "distance_between_the_minima_u½Å": {"HSE06": 0.5, "DD-r²SCAN": 0.54, "HISS": 0.48, "r²SCAN": 0.49}, "longest_move_of_an_atom_Å": {"HSE06": 0.03, "DD-r²SCAN": 0.03, "HISS": 0.03, "r²SCAN": 0.03}, "states": [{"charge": 2, "net_spin_μB": 0, "structure_in_HSE06": "One S lies 0.83 Å from a 4-fold site of Si, with 3 Si at 2.28 Å. One Te lies on a 4-fold site of Si, with 3 Si at 2.56 Å and 1 S at 3.23 Å. Those two atoms are 3.23 Å apart.", "relaxation_energy_eV": {"HSE06": 0.03, "DD-r²SCAN": 0.03, "HISS": 0.02, "r²SCAN": 0.02}, "phonon_energy_meV": {"HSE06": 29, "DD-r²SCAN": 29, "HISS": 30, "r²SCAN": 28}, "Huang_Rhys_factor": {"HSE06": 0.88, "DD-r²SCAN": 1.0, "HISS": 0.82, "r²SCAN": 0.8}}, {"charge": 1, "net_spin_μB": 1, "structure_in_HSE06": "One S lies 0.81 Å from a 4-fold site of Si, with 3 Si at 2.30 Å. One Te lies on a 4-fold site of Si, with 3 Si at 2.56 Å and 1 S at 3.21 Å. Those two atoms are 3.21 Å apart.", "relaxation_energy_eV": {"HSE06": 0.02, "DD-r²SCAN": 0.03, "HISS": 0.02, "r²SCAN": 0.02}, "phonon_energy_meV": {"HSE06": 28, "DD-r²SCAN": 28, "HISS": 28, "r²SCAN": 27}, "Huang_Rhys_factor": {"HSE06": 0.83, "DD-r²SCAN": 0.96, "HISS": 0.76, "r²SCAN": 0.75}}], "electron_capture": {"reaction": "S_Si–Te_Si(+2) + e⁻ → S_Si–Te_Si(+1)", "centre": "attractive", "energy_released_eV": {"HSE06": 0.33, "DD-r²SCAN": 0.41, "HISS": 0.33, "r²SCAN": 0.31}, "barrier_on_the_curves_eV": {"HSE06": "not found, as too few points count", "DD-r²SCAN": "not found, as too few points count", "HISS": "not found, as too few points count", "r²SCAN": "not found, as too few points count"}, "Marcus's_barrier_eV": {"HSE06": 0.99, "DD-r²SCAN": 1.3, "HISS": 1.0, "r²SCAN": 1.0}, "emitted_light_eV": {"HSE06": 0.31, "DD-r²SCAN": 0.38, "HISS": 0.31, "r²SCAN": 0.29}, "its_width_at_0_K_eV": {"HSE06": 0.06, "DD-r²SCAN": 0.06, "HISS": 0.06, "r²SCAN": 0.05}, "absorbed_light_that_frees_the_carrier_eV": {"HSE06": 0.36, "DD-r²SCAN": 0.44, "HISS": 0.35, "r²SCAN": 0.34}, "no_cross_section": "The curves give none."}, "hole_capture": {"reaction": "S_Si–Te_Si(+1) + h⁺ → S_Si–Te_Si(+2)", "centre": "repulsive", "energy_released_eV": {"HSE06": 0.8, "DD-r²SCAN": 0.74, "HISS": 1.09, "r²SCAN": 0.46}, "barrier_on_the_curves_eV": {"HSE06": "over 2.5", "DD-r²SCAN": "over 2.5", "HISS": "over 2.5", "r²SCAN": 1.52}, "Marcus's_barrier_eV": {"HSE06": "over 2.5", "DD-r²SCAN": "over 2.5", "HISS": "over 2.5", "r²SCAN": 2.26}, "emitted_light_eV": {"HSE06": 0.78, "DD-r²SCAN": 0.71, "HISS": 1.06, "r²SCAN": 0.44}, "its_width_at_0_K_eV": {"HSE06": 0.07, "DD-r²SCAN": 0.07, "HISS": 0.07, "r²SCAN": 0.06}, "absorbed_light_that_frees_the_carrier_eV": {"HSE06": 0.83, "DD-r²SCAN": 0.76, "HISS": 1.11, "r²SCAN": 0.48}, "doubts_on_the_cross_section": "In HSE06 the capture releases over three times its relaxation energy, where one vibration gives far too little, and other routes usually take over.", "direct_multiphonon_cross_section_at_300_K_cm²": {"HSE06": "under 1e-24", "DD-r²SCAN": "under 1e-24", "HISS": "under 1e-24", "r²SCAN": "under 1e-24"}, "in_HSE06": {"coupling_eV_per_u½Å": 0.0053, "coupling_taken_at": "S_Si–Te_Si(+2)", "Sommerfeld_factor_at_300_K": 0.042}}, "agreement_between_methods": {"the_level_lies": {"in the gap's upper half": "HSE06, DD-r²SCAN, HISS and r²SCAN"}, "the_electron's_capture_is": {"inverted": "HSE06, DD-r²SCAN, HISS and r²SCAN"}, "the_hole's_capture_is": {"inverted": "HSE06, DD-r²SCAN, HISS and r²SCAN"}, "range_of_λ_among_the_hybrids_as_percent_of_its_mean": 20}, "atoms_in_HSE06": {"orbital_that_takes_the_carrier": "By Löwdin's projections at x = 0.5 and one k-point, which can make like atoms differ, it has 10% on Si3 (mostly p), 10% on Si1 (mostly p), 8% on Si2 (mostly p) and 6% on S1 (mostly s), and 23% on the half of the atoms that is furthest from the defect.", "bonds_and_near_distances_that_change_most_Å_from_+2_to_+1": ["Si1–S1 2.282 → 2.304", "Si3–S1 2.283 → 2.305", "Si2–S1 2.282 → 2.303", "Si7–Si1 2.370 → 2.354", "Si8–Si3 2.370 → 2.353", "Si9–Si3 2.370 → 2.354"], "columns": "atom | place at x = 0, in Å from the defect's middle | move to x = 1, in Å | moments at x = 0 and 1, in μB", "nearest_atoms": ["S1 | -0.93 0.93 0.93 | 0.01 -0.01 -0.01 | 0.00 0.05", "Te1 | 0.93 -0.93 -0.93 | 0.00 0.00 0.00 | 0.00 0.02", "Si1 | 0.88 1.92 1.92 | 0.03 0.00 0.00 | 0.00 0.08", "Si2 | -1.92 1.92 -0.88 | 0.00 0.00 -0.02 | 0.00 0.08", "Si3 | -1.92 -0.88 1.92 | 0.00 -0.03 0.00 | 0.00 0.08", "Si4 | 2.43 -2.43 0.51 | 0.00 0.00 0.01 | 0.00 0.01", "Si5 | -0.51 -2.43 -2.43 | -0.01 0.00 0.01 | 0.00 0.01", "Si6 | 2.43 0.51 -2.43 | 0.00 0.01 0.00 | 0.00 0.01", "Si7 | 2.24 3.16 0.42 | 0.00 0.00 0.01 | 0.00 0.02", "Si8 | -3.16 -2.24 0.42 | 0.00 -0.01 0.01 | 0.00 0.02", "Si9 | -0.42 -2.24 3.16 | -0.01 0.00 0.00 | 0.00 0.02"]}, "curves_in_HSE06": {"columns": "x | Q in u½Å | the cell's energy in eV above its own minimum, of S_Si–Te_Si(+2) | of S_Si–Te_Si(+1). Brackets mark a point that the curve leaves out, as one charge's electrons are changing their state there or before it, and a dash one that wasn't obtained.", "points": ["-9.89 | -4.97 | 2.607 | –", "-7.30 | -3.67 | 1.405 | –", "-4.81 | -2.42 | 0.603 | (0.761)", "-2.33 | -1.17 | 0.141 | 0.251", "0.00 | 0.00 | 0.000 | 0.023", "0.50 | 0.25 | 0.006 | 0.006", "1.00 | 0.50 | 0.026 | 0.000", "3.46 | 1.74 | 0.307 | 0.143", "6.02 | 3.02 | 0.927 | 0.606", "8.59 | 4.32 | 1.885 | 1.404", "11.27 | 5.66 | 3.245 | 2.603"]}, "host_crystal": {"primitive_cell_Å": ["0.0000 2.7221 -2.7221", "-2.7221 -2.7221 0.0000", "0.0000 2.7221 2.7221"], "supercell_matrix": [[-3, -6, -3], [-3, 0, 3], [-3, 0, -3]], "nearest_image_Å": 16.3, "means_over_directions_in_HSE06": {"optical_permittivity": 11.22, "static_permittivity": 11.2}, "masses_of_one_band_and_valley_in_HSE06": {"electron": {"density_of_states": 0.32, "harmonic_mean": 0.26}, "hole": {"density_of_states": 0.57, "harmonic_mean": 0.22}}}, "notes_on_the_results": {"notes_with_values_in_HSE06_unless_they_name_another_method": ["In r²SCAN the carrier's orbital reaches across much of the cell, so its values may depend on the cell's size."]}, "run_times": ["HSE06 relaxation and search for lower electronic states in our DFT code, 3 runs (216 atoms): 28 to 38 s each on one H100.", "HSE06 in our DFT code: both charges' relaxations, the points of both curves, and the searches for lower electronic states (216 atoms): 239 s on one H100.", "HSE06 relaxation of the perfect supercell, and band edges in the primitive cell, in our DFT code (216 atoms): 23 s on one H200.", "HSE06 electron–phonon couplings with the band edges in our DFT code (216 atoms): 248 s on one H100.", "DD-r²SCAN in our DFT code: both charges' relaxations, the points of both curves, and the searches for lower electronic states (216 atoms): 340 s on one H100.", "DD-r²SCAN relaxation of the perfect supercell, and band edges in the primitive cell, in our DFT code (216 atoms): 18 s on one H200.", "HISS in our DFT code: both charges' relaxations, the points of both curves, and the searches for lower electronic states (216 atoms): 255 s on one H100.", "HISS relaxation of the perfect supercell, and band edges in the primitive cell, in our DFT code (216 atoms): 29 s on one H100.", "r²SCAN in our DFT code: both charges' relaxations, the points of both curves, and the searches for lower electronic states (216 atoms): 2,402 s on 32 vCPUs (AMD EPYC 9755).", "r²SCAN relaxation of the perfect supercell, and band edges in the primitive cell, in our DFT code (216 atoms): 31 s on 32 vCPUs (AMD EPYC)."]}